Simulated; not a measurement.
{"formula": "CeS3", "space_group": "Cmcm", "property": "Bader charges", "method": {"name": "r²SCAN+rVV10, with Bader's analysis of the density", "program": "our DFT code", "known_error": "In our tests on over 100 crystals, our DFT code's and VASP's mean charges of an element differed by 0.01 e in the median, and by about 0.3 e at most, in perchlorates, where our DFT code's match a calculation with all the electrons."}, "notes": ["Sites are numbered by element in the order of the structure's list, and are given only where an element's atoms differ by 0.05 e or more.", "A Bader charge is not an oxidation state: in a salt it's usually smaller, and in an alloy it also counts how the atoms share the space.", "Our own script averages the atoms' charges, and gives any maximum of the density on a bond between two like atoms of a non-metal or metalloid to those atoms.", "The remaining notes are on the crystal's structure and ground state.", "r²SCAN leaves the 4f electron of trivalent Ce at the Fermi level, which can make an insulator a metal. A partly filled 4f shell has several states in r²SCAN, and a calculation can end in one that is up to 0.1 eV per atom above the lowest."], "caution": "The crystal's structure or ground state is in some doubt; see the notes after the results.", "values": {"mean_charges_e": {"Ce": 1.92, "S": -0.64}, "charges_of_unlike_sites_e": {"S1": -1.05, "S2": -0.44}, "mean_basin_volumes_Å3": {"Ce": 17.8, "S": 27.1}}, "structure": {"cell": {"a": 5.424, "b": 18.162, "c": 4.043}, "sites": [["Ce", "4c", 0, 0.1748, 0.25], ["S", "4c", 0, 0.719, 0.25], ["S", "8g", 0.1894, 0.9149, 0.25]], "relaxed_in": "r²SCAN+rVV10", "starting_structure": "a calculated one from the Alexandria database"}, "ground_state": {"method": "r²SCAN+rVV10", "program": "our DFT code", "energy_above_hull_meV_per_atom": 6, "magnetic_order": "none"}, "notes_on_the_results": {"notes": ["The remaining notes are on the crystal's structure and ground state.", "The crystal lies 6 meV per atom above another structure of this formula, one built by analogy with a form of US₃, in space group P2_1/m.", "At its size, the gap in r²SCAN+rVV10 is typically 20 to 40% too narrow, by our tests, and can be under half the real one.", "Its Ce comes out tetravalent, with no moment, which is doubtful in a compound without N, O, F or Cl: in our tests Ce was trivalent in all 30 such compounds that had a gap and a measured structure, though most of their formulas ask for that. So the real crystal, if it exists, may have moments on Ce, and then a narrower gap or none, whatever the method's usual error."]}, "run_times": {"this_property": ["Our DFT code, r²SCAN+rVV10 single point with Bader charges (8 atoms, 192 k-points): 28 s on 4 vCPUs (Intel Xeon)."]}}